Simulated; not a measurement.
{"formula": "SrRh2Ga2", "space_group": "Fddd", "property": "surface energy and work function", "of": {"face": "(1 1 1)", "termination": "Sr, with Ga at 0.33 Å beneath it as cut"}, "method": {"name": "r²SCAN on a slab", "program": "dft", "known_error": "In our r²SCAN tests, work functions were 0.2 eV too low on average and up to 0.7 (37 faces of 16 crystals), and five elements' mean surface energies within 21% of measurement; compounds' are untested."}, "notes": ["The surface stress is rough: in our test on one face of a metal, it went from 0.8 to 1.9 N/m with the mesh and the thickness.", "The cut breaks 18.6 Sr–Ga (3.36 to 3.72 Å), 14.0 Sr–Rh (3.29 to 3.49 Å), 4.7 Rh–Ga (2.41 Å) and 2.3 Rh–Rh (3.01 Å) bonds per nm², for the two new faces together.", "The slab is bare and stoichiometric. A learned potential (PET-OMat) chose its cut and starting positions, from which r²SCAN relaxed it. A reconstruction may have been missed, and no other thickness was tried."], "caution": "The crystal's structure or ground state is in some doubt; see the notes after the results.", "structure": {"origin_choice": 2, "cell": {"a": 5.785, "b": 10.507, "c": 13.393}, "sites": [["Sr", "8a", 0.125, 0.125, 0.125], ["Rh", "16g", 0.125, 0.125, 0.5082], ["Ga", "16f", 0.125, 0.4448, 0.125]], "relaxed_in": "r²SCAN", "starting_structure": "a calculated one from the Materials Project", "slab": {"atoms": 30, "thickness_A": 14.2, "surface_cell": {"a": 6.0, "b": 7.29, "gamma": 79.0}}}, "values": {"surface_energy_J_per_m2": 1.09, "work_function_eV": 3.14, "tensile_surface_stress_averaged_over_directions_N_per_m": 0.7, "outer_atoms_move_out_from_slab_middle_A": {"Sr": -0.19}}, "ground_state": {"method": "r²SCAN", "program": "dft", "energy_above_hull_meV_per_atom": 0, "magnetic_order": "none"}, "notes_on_the_results": {"notes": ["The remaining notes are on the crystal's structure and ground state.", "The ground state's bands, in r²SCAN, touch or overlap only slightly, and that functional can close a real gap."]}, "run_times": {"this_property": ["The learned potential PET-OMat, first guess at the structure, which DFT may not use (10 atoms): 10 s on 4 vCPUs (AMD EPYC).", "The learned potential PET-OMat, screening and relaxations of candidate slabs, 3 runs (at most 128 atoms): from 36 s (1 face) to 4.1 min (14 faces) on 16 vCPUs, summing to 5.5 min.", "r²SCAN relaxation in a fixed cell, 3 runs (cell with vacuum): from 40 s (20 atoms, 49 k-points, 4 steps) to 68 s (30 atoms, 35 k-points, 5 steps) on 16 vCPUs (AMD EPYC), summing to 2.5 min.", "r²SCAN single point, 5 runs: from 15 s (10 atoms, 10×10×10 k-mesh) to 82 s (30 atoms, 80 k-points, cell with vacuum) on 16 vCPUs (AMD EPYC), summing to 4.5 min.", "r²SCAN single point (10 atoms, 1,120 k-points): 5.2 min on 4 vCPUs (Intel Xeon Platinum 8175M).", "Together these used 3.7 vCPU-hours.", "These runs were for 3 cuts of its faces together."]}}